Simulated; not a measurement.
{"formula": "BaSc2Si3O10", "space_group": "P2_1/m", "property": "point defect", "of": {"defect": "Ba vacancy"}, "method": {"name": "HSE06 supercell at one k-point, with the atoms held where r²SCAN left them after a search in PBEsol, and corrected for its size", "program": "VASP 6.6.1, with our DFT code for the band gap and the permittivities, and pydefect 0.10.1 for the correction", "known_error": "This sort of defect wasn't checked systematically, but donors' levels deeper than 0.1 eV were 0.3 eV from measured ones on average, and anion vacancies' 0.5 eV; it binds localised holes less deeply than our study in r²SCAN, by up to 2 eV in the widest gaps."}, "notes": ["Charges from +4 to −2 were calculated, in a supercell of 96 atoms whose images lie 9.6 Å apart. There, at one mean-value k-point, away from Γ, VASP relaxed 51 defect structures with PBEsol, and then, with r²SCAN, the best at each charge that the defect held. A relaxation stops, often at its first step in the second functional, once it is predicted to gain under 4 meV more in the first or 8 meV in the second, and that gain is counted. One that runs out of steps may have up to 50 meV left. The size correction (after Kumagai and Oba) uses a static permittivity of 9.6 to 10.5 by axis.", "Only the nearest neighbours are listed, so longer bonds may be left out.", "The remaining notes are on the crystal's structure and ground state.", "The gap in r²SCAN is typically 20 to 30% too narrow, by our tests."], "caution": "Some of these results are doubtful; see the notes after them.", "structure": {"cell": {"a": 5.281, "b": 11.948, "c": 6.602, "beta": 107.19}, "sites": [["Ba", "2e", 0.2396, 0.25, 0.4758], ["Sc", "4f", 0.1518, 0.6018, 0.1777], ["Si", "2e", 0.427, 0.25, 0.0121], ["Si", "4f", 0.3028, 0.5537, 0.7104], ["O", "2e", 0.1238, 0.25, 0.8614], ["O", "2e", 0.6539, 0.25, 0.8928], ["O", "4f", 0.102, 0.5424, 0.8577], ["O", "4f", 0.1482, 0.6116, 0.4865], ["O", "4f", 0.4566, 0.0608, 0.6989], ["O", "4f", 0.4587, 0.1424, 0.1686]], "relaxed_in": "r²SCAN", "starting_structure": "a measured one from the Crystallography Open Database"}, "values": {"host_band_gap_eV": 6.84, "stable_charges": [2, 1, 0, -2], "further_charges_may_be_stable": true, "transition_levels": [{"charges": "+2/+1", "above_valence_band_eV": 0.7, "below_conduction_band_eV": 6.14}, {"charges": "+1/0", "above_valence_band_eV": 0.91, "below_conduction_band_eV": 5.92}, {"charges": "0/-2", "above_valence_band_eV": 1.29, "below_conduction_band_eV": 5.54}]}, "ground_state": {"method": "r²SCAN", "program": "our DFT code", "energy_above_hull_meV_per_atom": 0, "magnetic_order": "none"}, "notes_on_the_results": {"notes": ["VASP then ran HSE06 on five of the defect's structures and on the perfect cell, with the atoms held. Those are the states that were stable in r²SCAN or might become so, and the hybrid hasn't tested any other charge. The valence-band top is the perfect cell's highest level, moved by r²SCAN's step from its k-point to the true top, and the gap of 6.8 eV is HSE06's by our DFT code.", "A hybrid can put a charge's structures and spins in another order than r²SCAN does, and tends to favour bonds between anions. So any other one that r²SCAN had relaxed was to be repeated too, if by r²SCAN's differences of energy it would come within 0.2 eV of being stable in HSE06, within 0.5 eV at a charge that HSE06 hadn't yet run, or within 0.8 eV where it has more such bonds than r²SCAN's choice. One such state at a charge of +3 was left out, since r²SCAN holds its carriers only loosely. It may be stable all the same. No other came so near.", "As the Fermi level rises through the gap, the defect's charge goes from +2 to +1, then 0, then −2. (+2/+1) lies 0.70 eV above the valence-band top and 6.14 eV below the conduction-band bottom. (+1/0) lies 0.91 eV above the valence-band top and 5.92 eV below the conduction-band bottom. (0/−2) lies 1.29 eV above the valence-band top and 5.54 eV below the conduction-band bottom. It takes more than one electron at once, but there the charge −1 lies 0.01 eV higher, so near that a negative U isn't shown.", "At a charge of −2, its 8 nearest O (at first 2.70 to 2.97 Å away) move about 0.1 Å outwards. At a charge of 0, one O atom nearby moves 1.2 Å, and then has 1 O at 1.53 Å and 1 Si at 1.72 Å. At a charge of +1, with one unpaired electron and 81% of the atoms' spin on one O, one O atom nearby moves 2.6 Å, and then has 1 O at 1.37 Å. At a charge of +2, one O atom nearby moves 2.1 Å, and then has 2 O at 1.44 to 1.48 Å.", "At a charge of 0, HSE06 leaves a force of 1.3 eV/Å, net of any in the perfect cell, on an atom, so that state might gain up to some tenths of an eV by relaxing. With self-interaction taken out, the study in r²SCAN traps a hole 1.99 eV from the valence-band top, at a charge of −1. Methods can differ by half an eV or more on such a carrier, even on one structure.", "Where this defect's charge is +2 or +1, an atom has left its site, or a carrier lies some way off, so the defect has no clear centre. The size correction's point charge is then put at whichever of several places, among the defect's parts, makes the correction largest. One point charge describes so extended a defect only roughly, so those energies and their levels are less sure.", "At a charge of +3 and 0 at least one starting structure didn't settle, or rearranged the whole cell, and is left out. At a charge of 0 or above, the vacancy's holes can bond the anions around it in many ways. So further starting structures brought those anions together, or moved one towards the empty site. The most promising new structures, if any, were also relaxed in r²SCAN, and count where it finds them clearly lower. A still lower one isn't ruled out.", "The charge +1 is stable by only 0.11 eV, which is within this method's error, so it may not be stable at all. In the study in r²SCAN, the last hole at a charge of +2 and +1 is bound hardly more deeply, if at all, than one that traps itself in the perfect crystal, which gains 0.95 eV with its self-interaction avoided. So it may belong or pass to the host, and those charges may not be stable. HSE06 often makes so wide a gap too narrow, by a few tenths of an eV or, in the widest, by over 2 eV, so levels may lie further from one edge or both than is given, and one just inside the true gap may be missed."]}, "run_times": {"this_property": ["Our DFT code, r²SCAN single point (32 atoms, 24 k-points): 22 s on 4 vCPUs (AMD EPYC).", "Our DFT code, HSE06 single point with band energies (32 atoms, 12 k-points, bands at 3 k-points): 1.8 min on 16 vCPUs (AMD EPYC).", "Our DFT code, r²SCAN single point with band energies (32 atoms, 48 k-points, bands at 4 k-points): 25 s on 16 vCPUs (AMD EPYC).", "Our DFT code, r²SCAN DFPT Γ-point phonons, permittivity and Born charges with their ground state (32 atoms, 24 k-points, further k-points of its own for the field's response): 81 s on 16 vCPUs (AMD EPYC).", "pydefect, finite-size charge corrections, 54 runs: 2 to 5 s each on 4 vCPUs, summing to 2.3 min.", "Its runs, timed or not, include those on the perfect crystal, and the semilocal search for the defect's structures."]}}